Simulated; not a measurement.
{"formula": "CsAu", "space_group": "Pm-3m", "property": "relaxed structure and ground state", "method": {"name": "vdW-DF3-opt2", "program": "VASP 6.6.1", "in_general": "The crystal is relaxed with density functional theory in VASP, a plane-wave PAW code, using vdW-DF3-opt2, a nonlocal van der Waals functional, with spin. DFT starts from a learned potential's guess (PET-MAD or PET-OMat) where that lies near the starting structure, and from the starting structure too where the guess goes far. A few collinear magnetic orders are tried wherever a moment survives, and the relaxation keeps the starting symmetry unless such an order lowers it. All this is at 0 K, for perfectly ordered crystals, without zero-point energy, spin–orbit coupling or a Hubbard U. VASP gives the energies, forces and stresses, and our own optimiser moves the atoms and the cell, with the stress corrected for the finite cutoff."}, "structure": {"cell": {"a": 4.214}, "sites": [["Cs", "1a", 0, 0, 0], ["Au", "1b", 0.5, 0.5, 0.5]], "relaxed_in": "vdW-DF3-opt2", "starting_structure": "a measured one from the Crystallography Open Database", "before_relaxation": {"space_group": "Pm-3m", "cell": {"a": 4.258}, "sites": [["Cs", "1a", 0, 0, 0], ["Au", "1b", 0.5, 0.5, 0.5]]}}, "values": {"volume_Å3_per_atom": 37.43, "density_g_per_cm3": 7.32, "formation_energy_eV_per_atom": -0.363, "band_gap_eV": 0.96, "least_direct_gap_eV": 1.54, "magnetic_order": "none"}, "measured": ["Measured at 293 K: a = 4.258 Å (Zachwieja, Zeitschrift für anorganische und allgemeine Chemie 619, 1095, 1993; COD 1517937). The relaxed volume is 3.1% smaller."], "notes_on_the_results": {"notes": ["Relaxed CsAu: space group Pm-3m, 2 atoms in the primitive cell, 37.43 Å³ per atom, 7.32 g/cm³", "Neighbours: Cs has 8 Au at 3.65 Å and 6 Cs at 4.21 Å. Au has 8 Cs at 3.65 Å [cube].", "Formation energy: −0.363 eV per atom, from bcc Cs (space group Im-3m) and fcc Au (space group Fm-3m).", "Magnetism: no moments survive from a start with parallel spins.", "Band gap (vdW-DF3-opt2): 0.96 eV, indirect, from R to X. The least direct gap is 1.54 eV, at R."]}, "run_times": {"this_calculation": ["VASP, vdW-DF3-opt2 single point (2 atoms, 54 k-points, spin-polarised, light settings): 16 s on 16 vCPUs (AMD EPYC).", "The learned potential PET-OMat, finite-difference Hessian to precondition DFT's relaxation, 2 runs (2 atoms): 8 to 10 s each on 4 vCPUs (AMD EPYC).", "VASP, vdW-DF3-opt2 relaxation, 2 runs (2 atoms): 38 s (256 k-points, 3 steps) and 39 s (54 k-points, 4 steps) on 16 vCPUs.", "VASP, vdW-DF3-opt2 single point with band energies (2 atoms, 256 k-points, bands at 97 k-points): 42 s on 16 vCPUs (Intel Xeon).", "Together these used 37 vCPU-minutes."]}}